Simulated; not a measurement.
{"formula": "Y2CBr2", "space_group": "R-3m", "property": "spin–orbit splittings at the band edges", "method": {"name": "r²SCAN with spin–orbit coupling", "program": "dft", "known_error": "In our tests on 11 semiconductors with no atom heavier than tellurium, r²SCAN's split-off energies were typically 5% under the measured ones (in Carrier and Wei, arXiv:cond-mat/0403409), while its gaps are usually too narrow, and its spin splittings have had only one test against measurement (Sakano et al., arXiv:1205.3005)."}, "notes": ["The bands, and so the gap, were made self-consistent with spin–orbit coupling, with no atom moved.", "The crystal has an inversion, which with time reversal keeps every level twofold, so no band's spins are split.", "Coordinates of k are in the reciprocal axes of the conventional cell.", "The remaining notes are on the crystal's structure and ground state.", "The gap in r²SCAN+rVV10 is typically 20 to 30% too narrow, by our tests."], "structure": {"cell": {"a": 3.75, "c": 29.093}, "sites": [["Y", "6c", 0, 0, 0.3791], ["C", "3a", 0, 0, 0], ["Br", "6c", 0, 0, 0.2216]], "relaxed_in": "r²SCAN+rVV10", "starting_structure": "a calculated one from the Materials Cloud three-dimensional crystals database, as copied in the data set Massive Atomic Diversity"}, "values": {"r²SCAN_gap_without_the_coupling_eV": 1.16, "r²SCAN_gap_with_the_coupling_eV": 1.13, "valence_top_at": "Γ", "conduction_bottom_at": "zone-boundary point k = (0.5, 0, 0.5)", "valence_spin_splitting_meV": 0, "valence_spin_splitting_coefficient_α_eV_Å": 0, "conduction_spin_splitting_meV": 0, "conduction_spin_splitting_coefficient_α_eV_Å": 0}, "ground_state": {"method": "r²SCAN+rVV10", "program": "dft", "energy_above_hull_meV_per_atom": 0, "magnetic_order": "none"}, "notes_on_the_results": {"notes": ["Without the coupling, neither edge is a threefold level that lies clear of the other bands, so no split-off energy is given."]}, "run_times": {"this_property": ["r²SCAN single point, 2 runs (5 atoms): 5 s (100 k-points) and 6 s (432 k-points) on 4 vCPUs (AMD EPYC).", "r²SCAN single point with band energies, 2 runs (5 atoms, 100 k-points): 5 s (bands at 35 k-points) and 6 s (bands at 81 k-points) on 4 vCPUs (AMD EPYC).", "r²SCAN+SOC single point with band energies (5 atoms, 100 k-points, with a search for the band edges over many further k-points): 7 s on 16 vCPUs (AMD EPYC).", "Together these used 3.3 vCPU-minutes."]}}